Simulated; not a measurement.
{"step": "CH3F* → CH3* + F*", "face": "C54-TiSi₂(131)", "about": "Part of a network of reactions for the thermal atomic layer deposition of TiSi2 on itself. The slab was cut from the crystal at rev-vdW-DF2's lattice (a = 4.805, b = 8.267, c = 8.541 Å), and is 7.5 Å thick, with its lowest 50% of atoms held and Si and Ti outermost. In rev-vdW-DF2 its surface energy is 10% above that of the lowest face that was tried, (111), at chemical potentials midway between those of the film's equilibria with its two neighbouring solids. In rev-vdW-DF2's tests of this slab with Cl, CO and an adatom, a finer k-mesh than the energies' moved an energy of adsorption by up to 0.01 eV (0.8%), a wider cell (where the site was the same) by 0.008 eV (0.5%), and more held layers by 0.01 eV (0.7%), where the percentages are of those energies' mean size. By rev-vdW-DF2's static energies this ending would take up more Si even at the film's Si-poor limit, so a lone fragment here binds to a face that would probably be partly covered. The film is taken to be this form of the crystal, though it may grow in another, or be amorphous.", "method": "Plane-wave PAW DFT in our DFT code. rev-vdW-DF2 made the structures and vibrations, from starts that learned potentials proposed, and r²SCAN+rVV10, optB88-vdW and RPBE are single points on those structures. optB88-vdW is close kin to rev-vdW-DF2, so their agreement shows little, and RPBE has no dispersion, so it binds large fragments too weakly. A star marks what is adsorbed. Each fragment is alone in its cell on a clean face, where a film that grows is crowded and rough. Energies are electronic, with no zero-point energy unless they say so. The slab is Ti24Si48, with its lowest 36 atoms held, in a cell of 1.11 nm² by 25 Å, with a dipole correction. Its k-mesh is 2×2 shifted for structures and 3×3 shifted for energies, which are extrapolated from a Gaussian smearing of 0.2 eV. Each energy had a search for lower electronic states. rev-vdW-DF2's also tested for a magnet, and the other methods have spin only where it found one. Wavenumbers are with the slab held still, so by the reduced mass the stretch of a bond to one of its atoms is too low, by up to about half where that atom is much the lighter. Reactants and products are each at their lowest found, and apart, from runs that aren't among those timed here. Free molecules and solids were relaxed in rev-vdW-DF2 too, in cells and meshes of their own, and each method has one cutoff for them and the slab. Atoms count as bonded within 1.22 times the sum of their covalent radii plus 0.1 Å, and hollows of different stacking aren't told apart.", "search": "The learned potential PET-MAD began 18 scans and 40 guesses with the bonds half made, and refined the lowest, which it also tried at 24 other places. Another learned potential climbed from 32 copies of the lowest tops. DFT tried 4 of the lowest paths, and a lower one may exist. Moves between sites and conformers are taken to be faster than the step. One calculator jumped between all these structures, which is the likely cause of any warning on its trajectory's energy.", "known_errors": ["Against 15 barriers of small molecules on Ru, Rh, Ir and NiAl, derived from measurements (three are those of functionals that match molecular beams, one of them RPBE), the mean absolute error was 0.41 eV (46% of the mean size) in rev-vdW-DF2, 0.50 (55%) in r²SCAN+rVV10, 0.35 (39%) in optB88-vdW and 0.16 (18%) in RPBE. On average rev-vdW-DF2 put the 7 from the gas 0.56 eV (77%) too low, the 5 splittings on the surface 0.29 eV (31%) too low and the 3 recombinations 0.28 eV (22%) too high. In rev-vdW-DF2, 29 differences between them of over 0.2 eV (0.87 on average) were 58% off, and 86% had the right sign. So rev-vdW-DF2 missed our pass mark (0.2 eV and 25%, with differences under 50% off and 85% right in sign). RPBE met it. Trends between faces are barely tested. No measured case had a halogen, a precursor or a large ligand, or was on Mo or a silicide.", "A random 162 steps were searched again on PET-MAD alone, about three times as hard and from another seed. In rev-vdW-DF2 its top was over 0.1 eV lower (about 14% of a typical barrier) in 24, and that much higher in 11. Only 10 of the lower ones were converged saddles that lead to the products, and those were at most 0.5 eV lower.", "As a test of the program alone, VASP made r²SCAN+rVV10 single points on the same structures for 1099 steps of smaller fragments without spin. Its barriers differed from our DFT code's by a mean 0.004 eV (0.6% of their mean size), and by at most 0.03."], "outcome": "The top is a saddle that was converged on DFT's forces, with a negative curvature along its mode. DFT relaxations from its two sides gave the structures before and after it. Those could stop at 0.05 eV/Å, so either may be a shelf and no true minimum.", "top_above_the_reactants_eV": {"rev-vdW-DF2": 0.51, "r²SCAN+rVV10": 0.52, "optB88-vdW": 0.44, "RPBE": 0.45, "range": "0.08 eV, 17% of their mean size (0.08 eV without RPBE)"}, "top_above_the_free_molecule_eV": {"rev-vdW-DF2": -0.29, "r²SCAN+rVV10": -0.4, "optB88-vdW": -0.41, "RPBE": 0.1, "range": "0.51 eV, 170% of their mean size (0.12 eV without RPBE)", "signs": "differ, but only by RPBE's"}, "reaction_energy_eV": {"rev-vdW-DF2": -2.17, "r²SCAN+rVV10": -2.25, "optB88-vdW": -2.2, "RPBE": -2.06, "range": "0.19 eV, 9% of their mean size (0.08 eV without RPBE)", "signs": "agree"}, "rates": {"about": "By transition-state theory, at kT/h over the highest in free energy of the top and the two sides, with no tunnelling, diffusion or count of equivalent paths. Where two fragments meet, a constant is per site, and is to be multiplied by both coverages. The adsorbate's atoms vibrate harmonically on a rigid slab, with imaginary modes and those under 50 cm⁻¹ raised to that, which understates the entropy of what is loosely bound.", "°C": [200, 300, 400], "forward": {"rev-vdW-DF2_zero_point_change_to_the_top_eV": -0.14, "rev-vdW-DF2_prefactor_over_the_top_at_300_°C_per_s": "2.9e+13", "log10_rate_constant_per_s": {"rev-vdW-DF2": [9.4, 10.2, 10.8], "r²SCAN+rVV10": [9.2, 10.1, 10.7], "optB88-vdW": [10.1, 10.8, 11.3], "RPBE": [10.0, 10.7, 11.2], "range": [0.9, 0.7, 0.6], "range_without_RPBE": [0.9, 0.7, 0.6]}}, "backward": {"rev-vdW-DF2_zero_point_change_to_the_top_eV": -0.05, "rev-vdW-DF2_prefactor_over_the_top_at_300_°C_per_s": "2.3e+14", "log10_rate_constant_per_s": {"rev-vdW-DF2": [-13.8, -8.8, -5.2], "r²SCAN+rVV10": [-14.7, -9.5, -5.9], "optB88-vdW": [-13.4, -8.4, -5.0], "RPBE": [-12.0, -7.3, -4.0], "range": [2.7, 2.2, 1.9], "range_without_RPBE": [1.3, 1.1, 0.9]}}, "from_the_gas": {"about": "Of an ideal gas that is trapped at every collision, and then either leaves or takes this step, on 15 sites a nm².", "collisions_per_site_and_s_at_10_Pa": [14000.0, 13000.0, 12000.0], "log10_chance_per_collision": {"rev-vdW-DF2": [0.0, 0.0, 0.0], "r²SCAN+rVV10": [0.0, 0.0, 0.0], "optB88-vdW": [0.0, 0.0, 0.0], "RPBE": [-2.1, -1.9, -1.7], "range": [2.1, 1.9, 1.7], "range_without_RPBE": [0.0, 0.0, 0.0]}}}, "in_rev-vdW-DF2": {"apart": {"CH3F*": "F to 1 Ti", "CH3*": "C to 1 Si", "F*": "F to 1 Ti"}, "along_the_path": {"before": {"eV_against_the_top_on_the_structures_mesh": -0.62, "parting_C1–F5_Å": 1.45, "bonded": "F to 1 Ti"}, "top": {"eV_against_the_top_on_the_structures_mesh": 0.0, "parting_C1–F5_Å": 2.01, "bonded": "F to 1 Ti"}, "after": {"eV_against_the_top_on_the_structures_mesh": -2.68, "parting_C1–F5_Å": 5.38, "bonded": "C to 1 Si and 1 Ti; H to 1 Ti; F to 1 Ti"}}, "at_the_top": {"bonds_to_the_slab_Å": {"F5–Ti(s)": [1.89]}, "own_bonds_Å": {"C1–H2": 1.09, "C1–H3": 1.09, "C1–H4": 1.09}, "bader_charge_e": -0.42, "bader_charges_e": {"C1": 0.05, "H2": 0.06, "H3": 0.06, "H4": 0.07, "F5": -0.66}, "work_function_eV": {"clean": 4.38, "with_it": 4.3}, "d_band_centre_of_the_bonded_atoms_when_clean_eV": 0.95, "moment_of_the_cell_μB": 0.66, "largest_move_of_a_slab_atom_Å": 0.15, "wavenumbers_cm-1": "270i 35 55 72 108 120 368 574 591 945 1365 1370 3024 3202 3215", "structure_Å": "C1 0.00 0.00 3.26; H2 -1.07 0.09 3.11; H3 0.66 0.69 2.74; H4 0.37 -0.55 4.11; F5 0.27 -1.50 1.96; Ti(s) 0.25 -1.68 0.08"}}, "notes": ["The top's structure and vibrations were found without spin. Its single point has spin, which lowers it by 0.13 eV in rev-vdW-DF2.", "No barrier was sought between the gas and its adsorbed state."], "doubts": ["Some of these results are doubtful; see the notes after them."], "notes_on_the_results": {"doubts": ["The top has a force of 0.81 eV/Å in the run that gave its energy."]}, "run_times": ["a search for a fragment's poses with the learned potential PET-MAD (77 atoms): 189 s on 16 vCPUs (AMD EPYC).", "a search for a step's saddles with the learned potential PET-MAD (77 atoms): 762 s on 16 vCPUs (Intel Xeon).", "rev-vdW-DF2 search for a saddle and its ends in our DFT code, with the learned potential PET-MAD choosing the steps, 3 runs (77 atoms): 510 to 6,459 s each on 16 vCPUs (AMD EPYC, Intel Xeon).", "rev-vdW-DF2 relaxation of a slab in our DFT code (72 atoms): 31 s on 16 vCPUs (AMD EPYC).", "rev-vdW-DF2 single point on a slab in our DFT code, with a search for lower electronic states, 3 runs (72 to 77 atoms): 14 to 579 s each on 16 vCPUs (AMD EPYC, Intel Xeon).", "r²SCAN+rVV10 single point on a slab in our DFT code, with a search for lower electronic states, 2 runs (72 to 77 atoms): 104 to 385 s each on 16 vCPUs (AMD EPYC, Intel Xeon).", "optB88-vdW single point on a slab in our DFT code, with a search for lower electronic states, 2 runs (72 to 77 atoms): 31 to 134 s each on 16 vCPUs (AMD EPYC).", "RPBE single point on a slab in our DFT code, with a search for lower electronic states, 2 runs (72 to 77 atoms): 40 to 196 s each on 16 vCPUs (Intel Xeon).", "searches for saddles and their ends with a learned potential, and not DFT (77 atoms): 35 s on one shared H100.", "rev-vdW-DF2 force constants of an adsorbate by finite differences in our DFT code (77 atoms): 907 s on 16 vCPUs (Intel Xeon)."]}